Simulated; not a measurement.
{"formula": "CsRbCuBr4", "space_group": "P2_1/m", "property": "relaxed structure and formation energy", "method": {"name": "r²SCAN+rVV10", "program": "dft"}, "notes": ["The hull is built from a list of measured and predicted phases of these elements, in the same method. Most of those were relaxed by a learned potential and then loosely by DFT, which in a few left the potential's cell as it was.", "In our tests the cohesive energies of 22 transition metals missed by 0.4 eV per atom on average, and a compound carries its elements' errors in proportion.", "A label such as Br1 counts that element's sites, in the structure's order.", "The formation energy is relative to bcc Cs, bcc Rb, fcc Cu and solid Br₂.", "Our list of phases has no other structure of this formula, so none was compared.", "Its gap is called direct or indirect in the zone of the magnetic cell, which is twice as large as the crystal's primitive cell and folds its bands.", "Without a U, the gap in r²SCAN+rVV10 of a compound with moments on an open d shell can be several times too narrow.", "r²SCAN+rVV10 can choose the wrong magnetic order, or give one to a crystal that really has none."], "caution": "Some of these results are doubtful; see the notes after them.", "structure": {"cell": {"a": 6.532, "b": 7.676, "c": 9.821, "beta": 102.19}, "sites": [["Cs", "2e", 0.231, 0.25, 0.4125], ["Rb", "2e", 0.6683, 0.25, 0.9528], ["Cu", "2e", 0.1197, 0.25, 0.7895], ["Br", "2e", 0.1951, 0.25, 0.0385], ["Br", "2e", 0.7933, 0.25, 0.6288], ["Br", "4f", 0.271, 0.5171, 0.7392]], "relaxed_in": "r²SCAN+rVV10", "before_relaxation": {"source": "a calculated one from the Alexandria database", "space_group": "P2_1/m", "cell": {"a": 7.129, "b": 7.504, "c": 10.41, "beta": 108.04}, "sites": [["Cs", "2e", 0.2244, 0.25, 0.4109], ["Rb", "2e", 0.6701, 0.25, 0.9607], ["Cu", "2e", 0.0989, 0.25, 0.7889], ["Br", "2e", 0.1954, 0.25, 0.0335], ["Br", "2e", 0.7603, 0.25, 0.6486], ["Br", "4f", 0.2596, 0.5086, 0.7322]]}}, "values": {"formation_energy_eV_per_atom": -1.344, "energy_above_hull_meV_per_atom": 21, "cohesive_energy_eV_per_atom": 3.01, "band_gap_eV": 0.17, "gap_is_direct": true, "least_direct_gap_eV": 0.17, "density_g_per_cm3": 4.15, "volume_Å3_per_atom": 34.38, "magnetic_order": "antiferromagnetic", "kind_of_order_is_decided_in_this_method": false, "net_moment_μB_per_formula_unit": 0.0, "dimensions_of_bonding": 3, "is_polar": false, "nearest_neighbours_Å": {"Cu–Br": 2.37, "Rb–Br": 3.37, "Cs–Br": 3.63}, "neighbours": {"Cs": "11 Br at 3.63 to 4.25 Å and 1 Cu at 3.92 Å", "Rb": "9 Br at 3.37 to 3.94 Å and 2 Cu at 3.60 and 3.64 Å", "Cu": "4 Br (3 at 2.37 and 1 at 2.39 Å) [CuBr₄ tetrahedron, angles 102 to 130°]", "Br1": "1 Cu at 2.39 Å, 4 Rb (2 at 3.37 and 2 at 3.94 Å) and 1 Cs at 3.63 Å", "Br2": "1 Cu at 2.37 Å, 1 Rb at 3.45 Å and 4 Cs (1 at 3.84, 2 at 3.86 and 1 at 3.91 Å)", "Br3": "1 Cu at 2.37 Å, 2 Rb at 3.46 and 3.61 Å and 3 Cs (1 at 3.76, 1 at 3.77 and 1 at 4.25 Å)"}, "lowest_mixture_of_other_formulas": [{"formula": "CsCuBr3", "space_group": "I4/mmm", "share_of_atoms": 0.714, "formation_energy_eV_per_atom": -1.117, "structure_is_by_analogy": true}, {"formula": "RbBr", "space_group": "Pm-3m", "share_of_atoms": 0.286, "formation_energy_eV_per_atom": -1.985, "structure_is_from": "the Materials Project"}], "energy_above_that_mixture_meV_per_atom": 21}, "notes_on_the_results": {"notes": ["DFT reaches this structure both by itself and after a learned potential has taken the relaxation's first steps. No distortion of lower symmetry was looked for, except any that an order of spins or orbitals brings, so the crystal may be unstable against one.", "The lowest orders that were compared lie within 1 meV per magnetic atom of each other, so in this method the crystal would order only below about 10 K, if at all, unless other pairs of spins couple more strongly.", "The RbBr in the mixture lies 3 meV per atom below its usual form, which is in space group Fm-3m (COD 9009737).", "The magnetic order is undecided, since the lowest states are too close to rank with confidence.", "The gap depends on the order: in r²SCAN+rVV10 and on the same k-points, another state, with a net moment of 1.0 μB per formula unit, has a gap that is 0.11 eV narrower."], "on_the_method": {"known_error": "On compounds with a large volume per atom in our tests, it missed measured formation enthalpies by 0.06 eV per atom and volumes by 1.7% on average. Its competing phases and elements may have used any of our builds. Put on one zero, their energies agreed within 0.13 meV per atom in nine of ten, but about one magnetic run in fifty ended in another state."}}, "run_times": {"relaxation_and_ground_state": ["The learned potential PET-MAD, first guess at the structure, which DFT may not use (14 atoms): 21 s on 4 vCPUs (AMD EPYC).", "r²SCAN+rVV10 single point, 2 runs (14 atoms): 18 s (40 k-points, light settings) and 39 s (24 k-points, spin-polarised) on 4 vCPUs (Intel Xeon).", "r²SCAN+rVV10 single point, 56 runs: from 9 s (14 atoms, 48 k-points, spin-polarised, light settings) to 2.9 min (56 atoms, 24 k-points, spin-polarised, light settings) on 16 vCPUs (Intel Xeon), summing to 28 min.", "r²SCAN+rVV10 relaxation, 8 runs (spin-polarised): from 12 s (14 atoms, 36 k-points, 2 steps) to 4.4 min (28 atoms, 45 k-points, 14 steps) on 16 vCPUs, summing to 11 min.", "r²SCAN+rVV10 single point with band energies, 2 runs (28 atoms, 40 k-points, spin-polarised): 49 s (bands at 11 k-points) and 3.6 min (bands at 62 k-points) on 16 vCPUs (Intel Xeon).", "Together these used 12 vCPU-hours."]}}